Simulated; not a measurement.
{"kind": "a ferroelectric domain wall's energy and its barrier to moving", "material": "ZnSe", "phase": "wurtzite (P6₃mc), whose non-polar parent has flat hexagonal layers. That phase is assumed, and needn't be the stable one, nor switch in practice", "condition": "a bulk crystal strained across its polar axis, by −3% in both directions, with c relaxed, as in a film", "wall": "180° wall on (10-10), the zigzag inversion boundary IDB*", "method": "Plane-wave PAW DFT at 0 K, with no applied field and no zero-point energy, in our DFT code, whose builds are named with the runs below. The main method is r²SCAN+rVV10, on whose forces the structures were relaxed. The periodic cell has 36 sites and two walls, and is 30 Å long. Its first two vectors are the single domain's, and its third was free, under that domain's own stress, so that the energies are enthalpies. The two domains were joined at a plane and relaxed, from 3 starts. The learned potential PET-MAD then relaxed 15 shaken or shifted copies of one wall, and found no other low form that passed our tests. The step is a climbing elastic band of 7 images, on which one wall moves by 3.34 Å to its next like place, everywhere at once. PET-MAD relaxed 4 starting paths, and DFT 1 of them, with steps that the potential proposed. All that was done again in r²SCAN and PBEsol, each from its own relaxed crystal. The values in LDA and HSE06 are single points on the main method's structures, stretched to each one's own lattice, which tend to agree better than separate relaxations would. VASP 6.6.1 repeated the main method's points, with its own PAW potentials at 600 eV, and a roughly converged run put another spin state of one structure 3.0 eV higher. Our DFT code's energies are on a 3×5×1 k-mesh through Γ, where the relaxations had it shifted, at a cutoff of 450 eV (300 in HSE06). Its search for lower electronic states was on for each of those points, which were closed shells, without spin. A real wall moves far more easily, by small nuclei and with the help of heat.", "numerical_checks": "In a few early wurtzites and PbTiO₃, VASP's wall energies and barriers on the same structures lay within 3% of these. In 19 walls a search three times as wide changed no energy by over 0.1%, and lowered no barrier by over 3.4 mJ/m² (7%). In short cells of 17 wurtzites and PbTiO₃ the RPA's wall energies lay 3 to 14% over r²SCAN's, and its barriers within 9%. In AgI, CuI and CuBr its energies were 25 to 290% higher, and its barriers up to 41%. In nine fluorites its energies lay within 3%, but for the Pbca wall's, which were about 10 mJ/m² (35 to 71%) lower, and its barriers were up to 54% higher. In longer cells GaN's values moved by under 1%, and the energy and barrier of PbTiO₃'s 90° wall by 1.5 and 11%.", "series": ["The 180° wall on (10-10), the zigzag inversion boundary IDB*, in bulk ZnSe that is strained across its polar axis, changing the biaxial strain"], "lab_check": "No measured barrier or binding energy was found, nor any directly measured wall energy, so those are unchecked. The main method met five of six marks on walls' structure and gap, which were set beforehand. At GaN's (10-10) wall one domain's Ga layers lie 7.5 pm along c from the other's N layers, against a measured 8 ± 1 (7% less), and the wall expands by 4.7 pm, against 0 ± 4, which is the miss (1.7% of the planes' spacing; Labat et al., doi:10.1021/acsnano.5b03857). That plane is lower than (11-20), as is seen. The gap there is unchanged within 0.4%, where luminescence suggests a fall of 0.55% (arXiv:1607.04036). That met its mark only barely, so small changes of a gap shouldn't be trusted. In GaN with 31% Sc, the steps between facing columns are 2% larger for the metals, and 15% smaller for N, than those imaged in a film that its authors modelled at that share (arXiv:2312.08645).", "wall_energy_mJ_per_m2": {"r²SCAN+rVV10": 187.6, "r²SCAN": 169.3, "PBEsol": 168.1, "LDA": 191.9, "HSE06": 155.8, "r²SCAN+rVV10 in VASP": 188.1}, "barrier_to_one_step_mJ_per_m2": {"r²SCAN+rVV10": 291.5, "r²SCAN": 282.2, "PBEsol": 293.9, "LDA": 319.2, "HSE06": 273.4, "r²SCAN+rVV10 in VASP": 293.7}, "agreement": "The methods agree on the sign of the wall's energy, and span 19% of the largest value. The methods agree on the sign of the barrier, and span 14% of the largest value.", "frame": "The wall lies in the xy plane, with the domain A above it and B below, and a step moves it upwards, so that B grows. From the non-polar parent, A's cations are shifted against its anions towards +x, and B's towards −x, and at a 90° wall both towards +z as well. A row is a line of atoms along x.", "in_r²SCAN+rVV10": {"single_domain": {"lattice_Å": {"a": 3.862, "c": 6.669}, "tensile_stress_GPa": {"a": -4.5, "c": 0.0}, "change_of_polarisation_as_the_wall_passes_by_Berry_phases_µC_per_cm2": 126.1}, "expansion_across_the_wall_pm": 7, "offset_of_A's_cation_lattice_from_B's_along_x_and_y_pm": [127, 0], "rows_across_the_wall": {"columns": "element, height above the wall (Å), shift along x (Å) from the middle of its three anions in the basal plane and the two along c", "rows": ["Zn -5.6 -0.902", "Zn -4.5 -0.912", "Zn -2.2 -0.893", "Zn -1.1 -0.818", "Zn 1.1 0.818", "Zn 2.2 0.893", "Zn 4.5 0.912", "Zn 5.6 0.901", "Zn 7.8 0.904"]}, "bonds_and_charges": {"about": "An ion's neighbours are the counter-ions within 1.27 times the mean of its three shortest bonds.", "in_a_domain": {"Zn": {"ions_by_number_of_neighbours": {"4": 2}, "shortest_mean_longest_bond_Å": [2.405, 2.412, 2.43], "least_and_most_Bader_charge": [0.83, 0.83]}, "Se": {"least_and_most_Bader_charge": [-0.83, -0.83]}}, "within_2.9_Å_of_the_wall": {"Zn": {"ions_by_number_of_neighbours": {"4": 4}, "shortest_mean_longest_bond_Å": [2.382, 2.405, 2.441], "least_and_most_Bader_charge": [0.83, 0.84]}, "Se": {"least_and_most_Bader_charge": [-0.84, -0.83]}}, "the_same_at_the_top_of_the_step": {"Zn": {"ions_by_number_of_neighbours": {"3": 1, "4": 2}, "shortest_mean_longest_bond_Å": [2.336, 2.386, 2.476], "least_and_most_Bader_charge": [0.83, 0.84]}, "Se": {"least_and_most_Bader_charge": [-0.89, -0.82]}}}, "step": {"wall's_area_in_the_cell_Å2": 25.8, "images'_energies_meV": [0, 77, 334, 467, 297, 467, 337, 67, 0], "share_of_the_step's_dipole_by_formal_charges": [0.0, 0.03, 0.15, 0.29, 0.5, 0.71, 0.85, 0.97, 1.0], "furthest_move": "Zn, by 1.25 Å", "order": "The cell's 2 moving rows go one after another."}}, "in_r²SCAN": {"lattice_Å": {"a": 3.88, "c": 6.691}, "tensile_stress_GPa": {"a": -4.4, "c": 0.0}, "change_of_polarisation_as_the_wall_passes_by_Berry_phases_µC_per_cm2": 124.2}, "in_PBEsol": {"lattice_Å": {"a": 3.857, "c": 6.658}, "tensile_stress_GPa": {"a": -4.3, "c": 0.0}, "change_of_polarisation_as_the_wall_passes_by_Berry_phases_µC_per_cm2": 125.8}, "band_edges": {"about": "On the k-mesh, with the potentials lined up in the middles of the domains.", "r²SCAN+rVV10": {"gap_of_a_single_domain_eV": 1.89, "gap_of_the_cell_with_walls_eV": 1.955, "shifts_of_its_valence_and_conduction_edges_eV": [-0.01, 0.05]}, "HSE06": {"gap_of_a_single_domain_eV": 2.361, "gap_of_the_cell_with_walls_eV": 2.433, "shifts_of_its_valence_and_conduction_edges_eV": [-0.02, 0.05]}}, "structure_in_r²SCAN+rVV10": {"about": "The atoms within 5.5 Å of the plane where the domains were joined, in Å.", "cell": [[6.669, 0.0, 0.0], [0.0, 3.862, 0.0], [0.0, 1.932, 30.246]], "atoms": ["Zn 2.673 0.000 -4.515", "Se 0.244 0.000 -4.460", "Zn -0.649 0.000 -2.218", "Se 3.601 0.000 -2.291", "Zn 2.659 1.931 -1.261", "Se 0.222 1.931 -1.122", "Zn 0.632 1.931 1.275", "Se 3.069 1.932 1.137", "Zn 3.939 3.862 2.234", "Se -0.311 3.862 2.304", "Zn 0.618 3.862 4.527", "Se 3.046 3.862 4.477"]}, "run_times": ["r²SCAN+rVV10 relaxation of the unit cell in our DFT code, with starts or steps proposed by the learned potential PET-MAD, and its Berry phases, 2 runs (4 atoms): 87 to 104 s each on 8 vCPUs (Intel Xeon).", "r²SCAN+rVV10 relaxations and elastic bands of a clean wall in our DFT code, with starts or steps proposed by the learned potential PET-MAD (36 atoms): 296 s on 16 vCPUs (AMD EPYC).", "r²SCAN+rVV10 single points in our DFT code, with a search for lower electronic states (36 atoms): 67 s on 16 vCPUs (AMD EPYC).", "LDA relaxation of the unit cell in our DFT code, with starts or steps proposed by the learned potential PET-MAD, and its Berry phases, 2 runs (4 atoms): 61 to 85 s each on 8 vCPUs (AMD EPYC, Intel Xeon).", "LDA single points in our DFT code, with a search for lower electronic states (36 atoms): 32 s on 16 vCPUs (Intel Xeon).", "HSE06 relaxation of the unit cell in our DFT code, with starts or steps proposed by the learned potential PET-MAD, 2 runs (4 atoms): 22 to 32 s each on 8 vCPUs (AMD EPYC).", "HSE06 single points in our DFT code, with a search for lower electronic states (36 atoms): 19 s on one H100.", "r²SCAN relaxation of the unit cell in our DFT code, with starts or steps proposed by the learned potential PET-MAD, and its Berry phases, 2 runs (4 atoms): 35 to 39 s each on 8 vCPUs (AMD EPYC).", "r²SCAN relaxations and elastic bands of a clean wall in our DFT code, with starts or steps proposed by the learned potential PET-MAD (36 atoms): 461 s on 16 vCPUs (AMD EPYC).", "r²SCAN single points in our DFT code, with a search for lower electronic states (36 atoms): 46 s on 16 vCPUs (Intel Xeon).", "PBEsol relaxation of the unit cell in our DFT code, with starts or steps proposed by the learned potential PET-MAD, and its Berry phases, 2 runs (4 atoms): 28 to 63 s each on 8 vCPUs (AMD EPYC, Intel Xeon).", "PBEsol relaxations and elastic bands of a clean wall in our DFT code, with starts or steps proposed by the learned potential PET-MAD (36 atoms): 238 s on 16 vCPUs (AMD EPYC).", "PBEsol single points in our DFT code, with a search for lower electronic states (36 atoms): 69 s on 16 vCPUs (Intel Xeon)."]}